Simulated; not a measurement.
{"formula": "Cu3O4", "space_group": "Ibam", "property": "orbital make-up of the electronic states", "method": {"name": "r²SCAN, with Löwdin's projections of the states", "program": "our DFT code", "known_error": "In our tests on 61 crystals, our DFT code and VASP agreed within 0.05 eV on a centre and 1 point on a share nine times in ten, but another choice of orbitals often changes a share by 10 to 60% of itself, and typically moves a centre by 0.1 eV, or by 0.3 for an early metal's d and 0.7 for a metal's p."}, "notes": ["Our DFT code projects the states on free atoms' orbitals, made orthogonal by Löwdin's method, and our own script averages over energy, so counts and shares are approximate.", "A shell's centre is the mean energy of the middle 80% of its filled states, over all its element's atoms, and its marks are the means around their 10% and 90% points. Its count includes its share of the bonds, so a formally empty shell has one too.", "What a shell has below the lowest energy that is counted, as in the 2s bands of N, O and F, is left out, so its count can be short.", "Energies are from the Fermi level, and states are counted down to −12 eV. A shell may have gaps between its marks, so its centre is a mean and needn't be a level. Weight in a distant band can pull a mark far out, and the centre too.", "Densities of states are of both spins, and are converged to about 5%, except beside narrow peaks and in dips. Those at the Fermi level are averaged over about 0.1 eV, so beside a steep edge they take in its tail.", "The rest of the states lies in shells that aren't named, such as most elements' outer s, or in no orbital, as between the atoms. Most metals' empty p shells aren't projected on, so their neighbours' counts and shares take in part of that weight.", "The remaining notes are on the crystal's structure and ground state.", "Without a U, r²SCAN can turn an insulating oxide or halide with moments into a metal.", "r²SCAN can give a metal moments that are too large, or that the real one lacks, and can choose the wrong order."], "values": {"filled_shells": {"Cu 3d": {"electrons_per_atom": 9.1, "centre_eV": -3.29, "lower_mark_eV": -5.9, "upper_mark_eV": -1.5}, "O 2p": {"electrons_per_atom": 5.0, "centre_eV": -3.99, "lower_mark_eV": -6.6, "upper_mark_eV": -1.2}}, "states_at_the_fermi_level_per_eV_per_atom": 0.32, "mean_states_per_eV_per_atom_in_ranges_from_the_fermi_level": {"−1.5 to 0 eV": 0.55, "−0.3 to 0 eV": 0.32, "0 to 0.3 eV": 0.33, "0 to 1.5 eV": 0.46}, "shares_at_the_fermi_level_percent": {"Cu 3d": 48, "O 2p": 45, "the rest": 7}, "states_at_the_fermi_level_per_eV_per_atom_of_its_element": {"Cu 3d": 0.36, "O 2p": 0.25}}, "structure": {"cell": {"a": 7.431, "b": 6.757, "c": 5.966}, "sites": [["Cu", "4c", 0, 0, 0], ["Cu", "8e", 0.25, 0.25, 0.25], ["O", "8g", 0, 0.1939, 0.25], ["O", "8j", 0.2444, 0.4167, 0]], "relaxed_in": "r²SCAN", "starting_structure": "a calculated one from the Alexandria database"}, "ground_state": {"method": "r²SCAN", "program": "our DFT code", "energy_above_hull_meV_per_atom": 79, "magnetic_order": "antiferromagnetic"}, "notes_on_the_results": {"notes": ["Within 1.5 eV of the Fermi level the density of states, per eV and atom and averaged over about 0.1 eV, is highest (1.38) at −1.45 eV. Within 1.5 eV of the Fermi level it is lowest (0.15) at +0.50 eV.", "The remaining notes are on the crystal's structure and ground state.", "The crystal lies 79 meV per atom above another structure of this formula, one built by analogy with a form of Ag₃O₄, in space group P2_1/c."]}, "run_times": {"this_property": ["Our DFT code, r²SCAN single point with density of states (28 atoms, 180 k-points, 990-point k-mesh for the density of states, spin-polarised): 4.3 min on 16 vCPUs (Intel Xeon)."]}}